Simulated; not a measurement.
{"formula": "Hf2FeCoIr2In2", "space_group": "P-4m2", "property": "magnetic ground state among collinear orders", "method": {"name": "r²SCAN", "program": "dft", "known_error": "On metals of V to Ni other than oxides and halides in our tests, it told rightly whether a magnet has a net moment or is an antiferromagnet in 82 of 96, made strong magnets' net moments 14% too large on average, and gave moments to 13 of 22 that have no magnetic order. Its competing phases and elements may have used any of our builds. Put on one zero, their energies agreed within 0.13 meV per atom in nine of ten, but about one magnetic run in fifty ended in another state."}, "notes": ["The moments are spins alone, and a site's is that within a sphere whose radius is about 0.4 of its atom's shortest bond.", "A label such as Ir1 counts that element's sites, in the structure's order.", "The values with spin–orbit coupling rest on a further run, with no atom moved and the spins started along c. All the others leave it out.", "Moments that are too large can reverse the polarisation's sign, as they do in iron.", "r²SCAN puts the magnetic metals Cr, Fe and Co too low in energy beside many of their compounds, so one that has been made can seem unstable, most of all where that element is among its competing phases.", "In our tests r²SCAN made most magnetic metals' net moments too large, a few by over half. A weak moment can be several times too large, and even a large one may not be real."], "caution": "Some of these results are doubtful; see the notes after them.", "values": {"magnetic_order": "ferrimagnetic", "kind_of_order_is_decided_in_this_method": true, "net_moment_μB_per_formula_unit": 0.8, "magnetisation_T": 0.071, "site_moments_μB": {"Hf": [-0.03, -0.07], "Fe": 2.57, "Co": -1.61, "Ir1": 0.13, "Ir2": -0.12}, "spin_polarisation_at_fermi_level_percent": -8, "with_spin_orbit": {"sizes_of_spin_moments_μB": {"Fe": 2.58, "Co": 1.61}, "net_spin_moment_μB_per_formula_unit": 0.82}, "without_it_on_the_same_k_points": {"sizes_of_spin_moments_μB": {"Fe": 2.58, "Co": 1.61}, "net_spin_moment_μB_per_formula_unit": 0.82}, "list_of_orders": [{"order": "the ground state's order (spins opposed in all of the Co–Fe pairs at 4.52 Å, none of the Co–Co pairs at 4.53 Å and none of the Fe–Fe pairs at 6.36 Å)", "energy_meV_per_magnetic_atom": 0}, {"order": "spins opposed in half of the Co–Fe pairs at 4.52 Å, all of the Co–Co pairs at 4.53 Å and none of the Fe–Fe pairs at 6.36 Å", "energy_meV_per_magnetic_atom": 19.6}, {"order": "spins opposed in half of the Co–Fe pairs at 4.52 Å, none of the Co–Co pairs at 4.53 Å and none of the Fe–Fe pairs at 6.36 Å", "energy_meV_per_magnetic_atom": 22}]}, "structure": {"cell": {"a": 4.545, "c": 6.371}, "sites": [["Hf", "2g", 0, 0.5, 0.2514], ["Fe", "1a", 0, 0, 0], ["Co", "1c", 0.5, 0.5, 0.5], ["Ir", "1b", 0.5, 0.5, 0], ["Ir", "1d", 0, 0, 0.5], ["In", "2g", 0, 0.5, 0.749]], "relaxed_in": "r²SCAN", "starting_structure": "a calculated one from the Open Quantum Materials Database"}, "ground_state": {"method": "r²SCAN", "program": "dft", "energy_above_hull_meV_per_atom": 101}, "notes_on_the_results": {"notes": ["By their coarse meshes of k-points, the list's energies can be several meV off.", "The polarisation is averaged over about 0.1 eV, and is negative since it favours the minority spin.", "Spins are opposed in all of the Co–Fe pairs at 4.52 Å and in none of the Co–Co pairs at 4.54 Å.", "This is the lowest state found from 13 collinear starts. The list's distances and energies, per Fe or Co atom, are from rougher runs with fewer k-points, on the structure relaxed from parallel spins. With the two compared states relaxed and with the full k-points, this state lies 101 meV per Fe or Co atom below parallel spins. The list leaves out further states, from +48 up.", "In its magnetic order, a distortion strains the crystal by up to 0.3% and shifts atoms by up to 0.01 Å, which is averaged out in the structure that is given.", "The search for the ground state has two passes, and its times and messages cover both. That descent is used where it ends clearly lower. The competing phases had no such descent, so a magnetic one may have a lower state too, which would raise the crystal against it. Other runs, those with parallel spins too, may have ended in higher fillings of the orbitals with no warning, so the differences between the magnetic orders can be off either way.", "The filling of the orbitals can lower the symmetry, and so split sites and k-points that would be equivalent. The space group, polarity and names of k-points here are those of the structure with any slight distortion averaged out. To within 0.01 Å, the relaxed atoms themselves have the space group Pmm2."]}}